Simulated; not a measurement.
{"material": "TiAl₃ on GaAs(110)", "family": "metallic compounds on III–V and II–VI semiconductors", "design": {"semiconductor": "GaAs", "face": "(110)", "contact": "TiAl3"}, "name": "TiAl₃ on GaAs(110)", "semiconductor": "GaAs", "semiconductor_face": "(110)", "contact": "TiAl3", "contact_structure": "D0₂₂", "contact_space_group": "I4/mmm", "spin": "none, so any magnetic order is left out", "terminating_element": null, "segregated_element": null, "method": "Periodic cells of alternating semiconductor and contact, each with two interfaces and its own orientation of the contact, which takes the strain. The learned potential PET-MAD chose each cell's endings and arrangement. Our DFT code then relaxed all but the semiconductor's middle in r²SCAN (PAW, 480 eV). A barrier joins r²SCAN's Fermi level to the bulk's HSE06 band edges through the electrostatic potential in that middle, with spin–orbit coupling in the valence edge. It and the interface energy are means of the cell's two interfaces. The interface energy is against the bulk semiconductor and the strained contact, whose strain energy is the learned potential's, at the chemical potentials given, which are in the middle of any range that is left free, and against the pure element for any added atoms. That with no reservoir has each cell at the potentials that favour it least, of those that the two crystals allow. A relaxation has settled once its forces are under 0.12 eV/Å and the next step promises under 0.03 eV, or once they are under 0.35 eV/Å and two steps have gained under 0.03 eV.", "check_against_measurements": {"summary": "This method failed its comparison with measurements on such contacts. Against 47 published barriers of cleanly laid contacts on III–V crystals, nearly all pure metals and two on an antimony-covered face, it was 0.30 eV off (root mean square), and 0.19 eV too low on average. The difference between two contacts on one crystal was 0.22 eV off, which is worse than the 0.17 eV of predicting none, though the difference between two semiconductors under one metal did beat that. These compounds, the ordered alloys and interface energies are unchecked. So these values are this method's, and aren't known to be a real contact's.", "properties": {}}, "notes": ["arsenic's chemical potential is against its layers as r²SCAN relaxed them, which lie much further apart than in grey arsenic", "every interface is clean and at 0 K; the search lets the outer 3 to 4 Å of each crystal mix, which for a reactive metal can take up most or all of the contact, as that may be only 11 Å thick", "the search is short and can miss the lowest arrangement, and the barriers have no image lowering or band bending", "the k-mesh is shifted to leave out the zone's centre, so states at a band's very edge aren't sampled; a negative barrier means that the Fermi level lies in the band, and its size is rough", "VASP supplied the band edges' small steps from the k-mesh to the true extrema, and the spin–orbit shift"], "caution": "Some of these results are doubtful; see the notes after them.", "electron_barrier_eV": 0.47, "hole_barrier_eV": 0.76, "hse06_band_gap_eV": 1.23, "interface_energy_J_per_m2": 0.99, "interface_energy_with_no_reservoir_J_per_m2": 1.29, "values_are": "means over the cells", "cells_without_a_result": 0, "barrier_standard_error_eV": 0.07, "barrier_standard_error_is": "from the 0.14 eV by which such a contact's cells usually scatter", "chemical_potentials_against_the_elements_eV": {"Ga": -0.45, "As": -0.45, "Ti": -0.87, "Al": -0.29}, "cells": [{"contact_face": "(110)", "contact_strains_percent": [4.9, -6.3], "area_angstrom2": 45.5, "formula": "Al32As28Ga24Ti12", "electron_barrier_eV": 0.33, "hole_barrier_eV": 0.89, "interface_energy_J_per_m2": 0.72, "k_mesh": [6, 4, 1], "largest_force_eV_per_angstrom": 0.066, "relaxation_settled": true, "thickest_mixed_layer_angstrom": 0.0, "contact_atoms": 44, "contact_atoms_over_3.6_angstrom_from_the_semiconductors": 32, "structure_from_the_learned_potential": {"lattice_angstrom": [[0.0, 5.671, 0.0], [-8.019, 0.0, 0.0], [-2.015, -0.012, 41.084]], "species": ["Al", "Al", "Ti", "Ti", "Al", "Al", "Al", "Al", "Ti", "Al", "Ti", "Al", "As", "As", "As", "As", "Ga", "Ga", "As", "As", "Ga", "Ga", "Ga", "Ga", "As", "As", "Ga", "As", "Ga", "As", "Ga", "As", "Ga", "As", "Ga", "As", "Ga", "As", "Ga", "As", "Ga", "As", "Ga", "As", "Ga", "As", "Ga", "As", "Ga", "As", "Ga", "As", "Ga", "As", "As", "As", "Ga", "Ga", "Ga", "Ga", "As", "As", "As", "As", "Al", "Ti", "Al", "Ti", "Al", "Al", "Al", "Al", "Ti", "Ti", "Al", "Al", "Al", "Al", "Al", "Al", "Ti", "Ti", "Al", "Al", "Al", "Al", "Al", "Al", "Ti", "Ti", "Al", "Al", "Al", "Al", "Al", "Al"], "cartesian_positions_angstrom": [[-3.998, 5.591, -17.436], [-8.008, 2.771, -17.42], [-4.001, 2.772, -17.474], [0.009, 5.608, -17.414], [-2.007, 1.368, -16.183], [-5.99, 1.373, -16.183], [-1.987, 4.185, -16.072], [-6.016, 4.187, -16.071], [-4.001, 5.607, -14.658], [-4.0, 2.804, -14.7], [0.007, 2.664, -14.664], [0.012, 5.502, -14.525], [-2.02, 1.258, -13.662], [-5.986, 1.258, -13.664], [-4.001, 4.352, -12.255], [0.008, 4.292, -12.2], [-5.979, 2.957, -11.864], [-2.025, 2.956, -11.864], [-2.005, 1.416, -9.988], [-6.001, 1.416, -9.988], [-4.004, 5.659, -10.099], [0.006, 5.693, -10.084], [-2.004, 2.84, -7.988], [-6.009, 2.84, -7.988], [-8.016, 4.258, -8.066], [-4.006, 4.258, -8.059], [-4.01, 0.0, -6.015], [-6.015, 1.418, -6.015], [0.0, 0.0, -6.015], [-2.005, 1.418, -6.015], [-2.005, 2.835, -4.01], [-4.01, 4.253, -4.01], [-6.015, 2.835, -4.01], [0.0, 4.253, -4.01], [0.0, 0.0, -2.005], [-2.005, 1.418, -2.005], [-4.01, 0.0, -2.005], [-6.015, 1.418, -2.005], [-6.015, 2.835, 0.0], [0.0, 4.253, 0.0], [-2.005, 2.835, 0.0], [-4.01, 4.253, 0.0], [-4.01, 0.0, 2.005], [-6.015, 1.418, 2.005], [0.0, 0.0, 2.005], [-2.005, 1.418, 2.005], [-2.005, 2.835, 4.01], [-4.01, 4.253, 4.01], [-6.015, 2.835, 4.01], [0.0, 4.253, 4.01], [0.0, 0.0, 6.015], [-2.005, 1.418, 6.015], [-4.01, 0.0, 6.015], [-6.015, 1.418, 6.015], [-8.015, 4.237, 7.994], [-4.018, 4.237, 7.993], [-2.007, 2.836, 8.044], [-6.017, 2.803, 8.065], [-4.037, 5.784, 9.859], [-7.993, 5.781, 9.863], [-2.006, 1.447, 10.178], [-6.016, 1.507, 10.233], [-8.005, 4.068, 11.648], [-4.041, 4.078, 11.649], [-2.016, 2.653, 12.507], [-2.011, 5.488, 12.65], [-6.024, 5.623, 12.686], [-6.019, 2.753, 12.644], [-0.017, 1.337, 14.048], [-4.005, 1.334, 14.052], [-8.011, 4.194, 14.168], [-4.025, 4.192, 14.169], [-2.009, 2.76, 15.402], [-6.019, 5.595, 15.461], [-2.006, 5.594, 15.406], [-6.016, 2.742, 15.42], [-8.024, 4.173, 16.835], [-4.006, 1.344, 16.781], [-8.029, 1.343, 16.783], [-4.011, 4.172, 16.837], [-2.008, 5.592, 18.164], [-6.017, 2.755, 18.16], [-6.013, 5.596, 18.176], [-2.004, 2.753, 18.162], [-8.024, 1.341, 19.523], [-4.009, 4.176, 19.542], [-8.024, 4.175, 19.543], [-4.009, 1.34, 19.524], [-2.007, 2.757, 20.907], [-6.017, 5.591, 20.91], [-6.013, 2.761, 20.895], [-2.003, 5.588, 20.909], [-8.027, 4.18, 22.283], [-4.008, 1.338, 22.23], [-8.024, 1.338, 22.231], [-4.004, 4.179, 22.285]]}, "structure_relaxed_in_r2scan": {"lattice_angstrom": [[0.0, 5.671, 0.0], [-8.019, 0.0, 0.0], [-2.013, -0.004, 41.023]], "species": ["Al", "Al", "Ti", "Ti", "Al", "Al", "Al", "Al", "Ti", "Al", "Ti", "Al", "As", "As", "As", "As", "Ga", "Ga", "As", "As", "Ga", "Ga", "Ga", "Ga", "As", "As", "Ga", "As", "Ga", "As", "Ga", "As", "Ga", "As", "Ga", "As", "Ga", "As", "Ga", "As", "Ga", "As", "Ga", "As", "Ga", "As", "Ga", "As", "Ga", "As", "Ga", "As", "Ga", "As", "As", "As", "Ga", "Ga", "Ga", "Ga", "As", "As", "As", "As", "Al", "Ti", "Al", "Ti", "Al", "Al", "Al", "Al", "Ti", "Ti", "Al", "Al", "Al", "Al", "Al", "Al", "Ti", "Ti", "Al", "Al", "Al", "Al", "Al", "Al", "Ti", "Ti", "Al", "Al", "Al", "Al", "Al", "Al"], "cartesian_positions_angstrom": [[-4.004, 5.592, -17.396], [-8.014, 2.762, -17.391], [-4.005, 2.77, -17.466], [0.005, 5.589, -17.363], [-2.009, 1.375, -16.166], [-6.0, 1.372, -16.167], [-1.999, 4.176, -16.046], [-6.009, 4.176, -16.047], [-4.005, 5.603, -14.593], [-4.006, 2.805, -14.767], [0.005, 2.637, -14.613], [0.006, 5.495, -14.544], [-2.017, 1.25, -13.668], [-5.991, 1.251, -13.667], [-4.004, 4.369, -12.213], [0.005, 4.312, -12.19], [-5.982, 2.964, -11.888], [-2.027, 2.964, -11.889], [-2.006, 1.43, -9.989], [-6.004, 1.43, -9.989], [-4.005, 5.668, -10.095], [0.004, 5.708, -10.081], [-2.003, 2.85, -7.998], [-6.011, 2.85, -7.998], [-8.017, 4.266, -8.056], [-4.007, 4.269, -8.043], [-4.01, 0.0, -6.015], [-6.015, 1.418, -6.015], [0.0, 0.0, -6.015], [-2.005, 1.418, -6.015], [-2.005, 2.835, -4.01], [-4.01, 4.253, -4.01], [-6.015, 2.835, -4.01], [0.0, 4.253, -4.01], [0.0, 0.0, -2.005], [-2.005, 1.418, -2.005], [-4.01, 0.0, -2.005], [-6.015, 1.418, -2.005], [-6.015, 2.835, 0.0], [0.0, 4.253, 0.0], [-2.005, 2.835, 0.0], [-4.01, 4.253, 0.0], [-4.01, 0.0, 2.005], [-6.015, 1.418, 2.005], [0.0, 0.0, 2.005], [-2.005, 1.418, 2.005], [-2.005, 2.835, 4.01], [-4.01, 4.253, 4.01], [-6.015, 2.835, 4.01], [0.0, 4.253, 4.01], [0.0, 0.0, 6.015], [-2.005, 1.418, 6.015], [-4.01, 0.0, 6.015], [-6.015, 1.418, 6.015], [-8.016, 4.243, 7.991], [-4.017, 4.242, 7.99], [-2.007, 2.844, 8.055], [-6.017, 2.806, 8.076], [-4.039, 5.784, 9.888], [-7.998, 5.783, 9.891], [-2.009, 1.467, 10.182], [-6.019, 1.519, 10.206], [-8.007, 4.074, 11.673], [-4.033, 4.076, 11.671], [-2.013, 2.646, 12.544], [-2.009, 5.461, 12.616], [-6.021, 5.629, 12.772], [-6.019, 2.754, 12.592], [-0.004, 1.333, 14.052], [-4.014, 1.331, 14.052], [-8.014, 4.199, 14.173], [-4.023, 4.2, 14.172], [-2.009, 2.747, 15.368], [-6.019, 5.597, 15.473], [-2.008, 5.589, 15.398], [-6.018, 2.749, 15.402], [-8.025, 4.163, 16.83], [-4.007, 1.344, 16.774], [-8.029, 1.344, 16.775], [-4.012, 4.162, 16.83], [-2.009, 5.58, 18.142], [-6.018, 2.752, 18.138], [-6.017, 5.59, 18.173], [-2.008, 2.746, 18.149], [-8.027, 1.334, 19.505], [-4.009, 4.17, 19.529], [-8.027, 4.17, 19.528], [-4.009, 1.334, 19.505], [-2.008, 2.746, 20.891], [-6.018, 5.589, 20.895], [-6.017, 2.756, 20.86], [-2.007, 5.582, 20.884], [-8.028, 4.182, 22.258], [-4.011, 1.33, 22.202], [-8.024, 1.33, 22.202], [-4.006, 4.182, 22.258]]}}, {"contact_face": "(001)", "contact_strains_percent": [4.9, -1.1], "area_angstrom2": 91.0, "formula": "Al64As57Ga56Ti18", "electron_barrier_eV": 0.66, "hole_barrier_eV": 0.57, "interface_energy_J_per_m2": 1.08, "k_mesh": [6, 2, 1], "largest_force_eV_per_angstrom": 0.052, "relaxation_settled": true, "thickest_mixed_layer_angstrom": 0.1, "contact_atoms": 82, "contact_atoms_over_3.6_angstrom_from_the_semiconductors": 56, "structure_from_the_learned_potential": {"lattice_angstrom": [[0.0, 5.671, 0.0], [-16.039, 0.0, 0.0], [6.447, -2.739, 43.189]], "species": ["Al", "Al", "Al", "Al", "Al", "Ti", "Al", "Ti", "Ti", "Ti", "Ti", "Ti", "Al", "Al", "Al", "Al", "Al", "Al", "Al", "Al", "Al", "Al", "Al", "Al", "As", "As", "Ga", "Ga", "Ga", "Ga", "As", "As", "Ga", "Ga", "Ga", "Ga", "As", "As", "As", "As", "As", "As", "As", "As", "Ga", "Ga", "Ga", "Ga", "Ga", "Ga", "Ga", "Ga", "As", "As", "As", "As", "Ga", "As", "Ga", "As", "Ga", "As", "Ga", "As", "Ga", "As", "Ga", "As", "Ga", "As", "Ga", "As", "Ga", "As", "Ga", "As", "Ga", "As", "Ga", "As", "Ga", "As", "Ga", "As", "Ga", "As", "Ga", "As", "Ga", "As", "Ga", "As", "Ga", "As", "Ga", "As", "Ga", "As", "Ga", "As", "Ga", "As", "Ga", "As", "Ga", "As", "Ga", "As", "Ga", "As", "Ga", "As", "As", "As", "As", "As", "Ga", "Ga", "Ga", "Ga", "Ga", "Ga", "Ga", "Ga", "As", "As", "As", "As", "As", "As", "Ga", "As", "Ga", "Ga", "Ga", "As", "Al", "Al", "Al", "Al", "Al", "Al", "Al", "Al", "Al", "Al", "As", "Ti", "Al", "Ti", "Ti", "Ti", "Ti", "Al", "Al", "Al", "Al", "Ti", "Al", "Al", "Al", "Al", "Al", "Al", "Al", "Al", "Al", "Al", "Al", "Al", "Al", "Ti", "Ti", "Ti", "Ti", "Ti", "Ti", "Al", "Al", "Al", "Al", "Al", "Al", "Al", "Al", "Al", "Al", "Al", "Al", "Al", "Al", "Al", "Al", "Al", "Al"], "cartesian_positions_angstrom": [[-15.355, 3.397, -18.441], [-4.669, 3.406, -18.439], [-10.012, 3.292, -18.445], [-12.685, 0.468, -18.43], [-7.34, 0.477, -18.428], [-10.01, 0.462, -18.38], [-1.994, 0.564, -18.41], [-4.672, 0.568, -18.344], [-15.349, 0.56, -18.346], [-1.99, 3.403, -18.335], [-12.682, 3.298, -18.321], [-7.337, 3.307, -18.321], [-8.704, 1.836, -16.415], [-11.317, 1.836, -16.414], [-3.312, 2.0, -16.4], [-0.672, 1.995, -16.4], [-11.345, 4.678, -16.389], [-6.007, 4.825, -16.383], [-14.014, 4.815, -16.385], [-8.677, 4.678, -16.388], [-0.617, 4.755, -16.376], [-3.365, 4.76, -16.374], [-14.047, 2.014, -16.34], [-5.978, 2.022, -16.338], [-1.998, 1.43, -14.162], [-10.017, 1.543, -14.126], [-7.988, 5.574, -14.109], [-12.048, 5.572, -14.109], [-15.988, 5.482, -14.047], [-4.042, 5.483, -14.043], [-5.991, 1.366, -13.958], [-14.04, 1.367, -13.958], [-1.997, 2.82, -12.078], [-10.019, 2.884, -12.055], [-6.01, 2.849, -12.0], [-14.026, 2.849, -12.0], [-8.014, 4.265, -12.036], [-12.022, 4.265, -12.035], [-0.005, 4.219, -11.982], [-3.99, 4.218, -11.98], [-10.019, 1.428, -10.062], [-2.0, 1.41, -10.057], [-6.013, 1.412, -10.016], [-14.026, 1.413, -10.016], [-8.02, 5.679, -10.022], [-12.019, 5.679, -10.021], [-4.002, 5.674, -9.999], [0.002, 5.674, -10.0], [-2.002, 2.826, -8.03], [-10.022, 2.829, -8.028], [-14.027, 2.838, -8.013], [-6.017, 2.838, -8.013], [-8.022, 4.253, -8.025], [-12.022, 4.252, -8.025], [-4.006, 4.245, -8.014], [-16.037, 4.245, -8.014], [-12.029, 0.0, -6.015], [-14.034, 1.418, -6.015], [-8.019, 0.0, -6.015], [-10.024, 1.418, -6.015], [-4.01, 0.0, -6.015], [-6.015, 1.418, -6.015], [0.0, 0.0, -6.015], [-2.005, 1.418, -6.015], [-10.024, 2.835, -4.01], [-12.029, 4.253, -4.01], [-6.015, 2.835, -4.01], [-8.019, 4.253, -4.01], [-2.005, 2.835, -4.01], [-4.01, 4.253, -4.01], [-14.034, 2.835, -4.01], [0.0, 4.253, -4.01], [-8.019, 0.0, -2.005], [-10.024, 1.418, -2.005], [-4.01, 0.0, -2.005], [-6.015, 1.418, -2.005], [0.0, 0.0, -2.005], [-2.005, 1.418, -2.005], [-12.029, 0.0, -2.005], [-14.034, 1.418, -2.005], [-6.015, 2.835, 0.0], [-8.019, 4.253, 0.0], [-2.005, 2.835, 0.0], [-4.01, 4.253, 0.0], [-14.034, 2.835, 0.0], [0.0, 4.253, 0.0], [-10.024, 2.835, 0.0], [-12.029, 4.253, 0.0], [-4.01, 0.0, 2.005], [-6.015, 1.418, 2.005], [0.0, 0.0, 2.005], [-2.005, 1.418, 2.005], [-12.029, 0.0, 2.005], [-14.034, 1.418, 2.005], [-8.019, 0.0, 2.005], [-10.024, 1.418, 2.005], [-2.005, 2.835, 4.01], [-4.01, 4.253, 4.01], [-14.034, 2.835, 4.01], [0.0, 4.253, 4.01], [-10.024, 2.835, 4.01], [-12.029, 4.253, 4.01], [-6.015, 2.835, 4.01], [-8.019, 4.253, 4.01], [0.0, 0.0, 6.015], [-2.005, 1.418, 6.015], [-12.029, 0.0, 6.015], [-14.034, 1.418, 6.015], [-8.019, 0.0, 6.015], [-10.024, 1.418, 6.015], [-4.01, 0.0, 6.015], [-6.015, 1.418, 6.015], [-8.025, 4.247, 8.002], [-3.996, 4.254, 8.025], [-0.013, 4.25, 8.036], [-12.036, 4.255, 8.042], [-10.037, 2.847, 7.991], [-6.009, 2.86, 8.0], [-14.04, 2.844, 8.012], [-2.004, 2.815, 8.044], [-8.01, 5.708, 9.96], [-4.035, 5.699, 10.01], [-0.006, 5.66, 10.052], [-12.025, 5.667, 10.059], [-10.031, 1.409, 9.973], [-6.021, 1.426, 9.985], [-14.03, 1.374, 9.993], [-2.017, 1.416, 10.101], [-7.984, 4.279, 11.936], [-4.118, 4.317, 12.028], [-9.941, 2.745, 11.991], [-16.004, 4.186, 12.057], [-6.043, 2.727, 12.043], [-2.09, 2.917, 12.062], [-14.033, 2.632, 12.051], [-12.005, 4.261, 12.119], [-7.576, 4.885, 14.309], [-7.535, 2.018, 14.312], [-15.565, 2.068, 14.339], [-15.646, 4.994, 14.356], [-10.28, 4.841, 14.355], [-10.216, 1.94, 14.325], [-4.894, 1.983, 14.34], [-4.744, 4.82, 14.368], [-12.974, 4.941, 14.379], [-12.957, 2.037, 14.365], [-2.279, 2.018, 14.408], [-6.195, 0.541, 16.268], [-0.932, 3.559, 16.321], [-11.579, 0.635, 16.288], [-8.91, 3.442, 16.29], [-0.881, 0.7, 16.29], [-14.289, 3.496, 16.308], [-6.232, 3.385, 16.37], [-11.601, 3.47, 16.376], [-8.891, 0.606, 16.373], [-3.531, 0.515, 16.395], [-3.576, 3.372, 16.352], [-14.262, 0.674, 16.444], [-4.894, 1.984, 18.456], [-2.22, 4.859, 18.455], [-10.244, 2.04, 18.451], [-7.567, 4.842, 18.444], [-15.605, 2.076, 18.456], [-12.917, 4.891, 18.461], [-4.899, 4.816, 18.457], [-2.222, 2.029, 18.441], [-10.243, 4.877, 18.454], [-7.568, 2.003, 18.451], [-15.599, 4.907, 18.457], [-12.919, 2.065, 18.468], [-8.907, 0.612, 20.566], [-6.236, 3.423, 20.567], [-14.255, 0.635, 20.573], [-11.582, 3.468, 20.57], [-3.561, 0.59, 20.571], [-0.889, 3.455, 20.573], [-6.238, 0.587, 20.565], [-3.562, 3.424, 20.566], [-11.582, 0.633, 20.575], [-8.91, 3.45, 20.566], [-0.892, 0.621, 20.567], [-14.258, 3.474, 20.576], [-7.572, 2.023, 22.675], [-4.901, 4.834, 22.674], [-12.916, 2.067, 22.683], [-10.244, 4.89, 22.683], [-2.223, 2.001, 22.678], [-15.593, 4.878, 22.688], [-7.57, 4.86, 22.686], [-4.901, 1.992, 22.677], [-12.917, 4.899, 22.688], [-10.246, 2.06, 22.684], [-2.223, 4.844, 22.677], [-15.59, 2.04, 22.682]]}, "structure_relaxed_in_r2scan": {"lattice_angstrom": [[0.0, 5.671, 0.0], [-16.039, 0.0, 0.0], [6.448, -2.736, 43.134]], "species": ["Al", "Al", "Al", "Al", "Al", "Ti", "Al", "Ti", "Ti", "Ti", "Ti", "Ti", "Al", "Al", "Al", "Al", "Al", "Al", "Al", "Al", "Al", "Al", "Al", "Al", "As", "As", "Ga", "Ga", "Ga", "Ga", "As", "As", "Ga", "Ga", "Ga", "Ga", "As", "As", "As", "As", "As", "As", "As", "As", "Ga", "Ga", "Ga", "Ga", "Ga", "Ga", "Ga", "Ga", "As", "As", "As", "As", "Ga", "As", "Ga", "As", "Ga", "As", "Ga", "As", "Ga", "As", "Ga", "As", "Ga", "As", "Ga", "As", "Ga", "As", "Ga", "As", "Ga", "As", "Ga", "As", "Ga", "As", "Ga", "As", "Ga", "As", "Ga", "As", "Ga", "As", "Ga", "As", "Ga", "As", "Ga", "As", "Ga", "As", "Ga", "As", "Ga", "As", "Ga", "As", "Ga", "As", "Ga", "As", "Ga", "As", "Ga", "As", "As", "As", "As", "As", "Ga", "Ga", "Ga", "Ga", "Ga", "Ga", "Ga", "Ga", "As", "As", "As", "As", "As", "As", "Ga", "As", "Ga", "Ga", "Ga", "As", "Al", "Al", "Al", "Al", "Al", "Al", "Al", "Al", "Al", "Al", "As", "Ti", "Al", "Ti", "Ti", "Ti", "Ti", "Al", "Al", "Al", "Al", "Ti", "Al", "Al", "Al", "Al", "Al", "Al", "Al", "Al", "Al", "Al", "Al", "Al", "Al", "Ti", "Ti", "Ti", "Ti", "Ti", "Ti", "Al", "Al", "Al", "Al", "Al", "Al", "Al", "Al", "Al", "Al", "Al", "Al", "Al", "Al", "Al", "Al", "Al", "Al"], "cartesian_positions_angstrom": [[-15.359, 3.376, -18.45], [-4.662, 3.39, -18.447], [-10.01, 3.296, -18.436], [-12.676, 0.47, -18.41], [-7.347, 0.484, -18.408], [-10.012, 0.465, -18.374], [-1.991, 0.553, -18.381], [-4.67, 0.558, -18.346], [-15.352, 0.542, -18.348], [-1.991, 3.394, -18.356], [-12.684, 3.3, -18.336], [-7.337, 3.314, -18.335], [-8.712, 1.854, -16.402], [-11.313, 1.851, -16.402], [-3.309, 1.984, -16.4], [-0.675, 1.977, -16.4], [-11.34, 4.657, -16.384], [-6.01, 4.815, -16.438], [-14.012, 4.8, -16.438], [-8.686, 4.661, -16.381], [-0.616, 4.737, -16.383], [-3.368, 4.749, -16.386], [-14.054, 2.012, -16.352], [-5.973, 2.022, -16.349], [-2.002, 1.502, -14.121], [-10.021, 1.562, -14.118], [-8.019, 5.562, -14.102], [-12.026, 5.561, -14.106], [-16.049, 5.497, -14.051], [-3.994, 5.498, -14.051], [-6.001, 1.338, -13.964], [-14.042, 1.337, -13.964], [-2.003, 2.864, -12.056], [-10.022, 2.875, -12.032], [-6.008, 2.841, -12.013], [-14.034, 2.841, -12.014], [-8.018, 4.255, -12.022], [-12.025, 4.255, -12.023], [-0.001, 4.247, -11.97], [-4.004, 4.248, -11.97], [-10.022, 1.416, -10.049], [-2.003, 1.421, -10.047], [-6.016, 1.426, -10.01], [-14.028, 1.426, -10.011], [-8.015, 5.677, -10.023], [-12.028, 5.677, -10.024], [-4.009, 5.687, -9.996], [0.004, 5.686, -9.996], [-2.003, 2.831, -8.031], [-10.023, 2.829, -8.031], [-14.028, 2.844, -8.012], [-6.017, 2.844, -8.012], [-8.023, 4.256, -8.02], [-12.023, 4.256, -8.021], [-4.007, 4.252, -8.009], [-16.038, 4.252, -8.009], [-12.029, 0.0, -6.015], [-14.034, 1.418, -6.015], [-8.019, 0.0, -6.015], [-10.024, 1.418, -6.015], [-4.01, 0.0, -6.015], [-6.015, 1.418, -6.015], [0.0, 0.0, -6.015], [-2.005, 1.418, -6.015], [-10.024, 2.835, -4.01], [-12.029, 4.253, -4.01], [-6.015, 2.835, -4.01], [-8.019, 4.253, -4.01], [-2.005, 2.835, -4.01], [-4.01, 4.253, -4.01], [-14.034, 2.835, -4.01], [0.0, 4.253, -4.01], [-8.019, 0.0, -2.005], [-10.024, 1.418, -2.005], [-4.01, 0.0, -2.005], [-6.015, 1.418, -2.005], [0.0, 0.0, -2.005], [-2.005, 1.418, -2.005], [-12.029, 0.0, -2.005], [-14.034, 1.418, -2.005], [-6.015, 2.835, 0.0], [-8.019, 4.253, 0.0], [-2.005, 2.835, 0.0], [-4.01, 4.253, 0.0], [-14.034, 2.835, 0.0], [0.0, 4.253, 0.0], [-10.024, 2.835, 0.0], [-12.029, 4.253, 0.0], [-4.01, 0.0, 2.005], [-6.015, 1.418, 2.005], [0.0, 0.0, 2.005], [-2.005, 1.418, 2.005], [-12.029, 0.0, 2.005], [-14.034, 1.418, 2.005], [-8.019, 0.0, 2.005], [-10.024, 1.418, 2.005], [-2.005, 2.835, 4.01], [-4.01, 4.253, 4.01], [-14.034, 2.835, 4.01], [0.0, 4.253, 4.01], [-10.024, 2.835, 4.01], [-12.029, 4.253, 4.01], [-6.015, 2.835, 4.01], [-8.019, 4.253, 4.01], [0.0, 0.0, 6.015], [-2.005, 1.418, 6.015], [-12.029, 0.0, 6.015], [-14.034, 1.418, 6.015], [-8.019, 0.0, 6.015], [-10.024, 1.418, 6.015], [-4.01, 0.0, 6.015], [-6.015, 1.418, 6.015], [-8.028, 4.251, 8.003], [-3.999, 4.249, 8.024], [-0.021, 4.255, 8.029], [-12.034, 4.258, 8.03], [-10.034, 2.844, 7.999], [-6.015, 2.85, 8.015], [-14.045, 2.857, 8.006], [-2.007, 2.809, 8.05], [-8.016, 5.691, 9.982], [-4.04, 5.693, 10.006], [-0.004, 5.661, 10.043], [-12.044, 5.693, 10.034], [-10.033, 1.42, 9.981], [-6.025, 1.419, 9.999], [-14.047, 1.398, 9.975], [-2.019, 1.413, 10.106], [-8.011, 4.254, 11.956], [-4.114, 4.317, 12.029], [-10.014, 2.744, 12.025], [-15.998, 4.176, 12.051], [-6.048, 2.727, 12.075], [-2.091, 2.919, 12.075], [-14.0, 2.631, 12.059], [-12.026, 4.304, 12.07], [-7.578, 4.898, 14.327], [-7.527, 1.996, 14.376], [-15.544, 2.104, 14.364], [-15.667, 5.004, 14.348], [-10.262, 4.822, 14.399], [-10.189, 1.923, 14.355], [-4.894, 1.947, 14.36], [-4.672, 4.848, 14.377], [-12.951, 4.939, 14.372], [-12.929, 2.041, 14.392], [-2.307, 1.992, 14.402], [-6.188, 0.541, 16.296], [-0.937, 3.583, 16.298], [-11.588, 0.632, 16.327], [-8.892, 3.426, 16.317], [-0.895, 0.721, 16.275], [-14.294, 3.496, 16.312], [-6.208, 3.386, 16.348], [-11.585, 3.465, 16.365], [-8.894, 0.592, 16.408], [-3.53, 0.503, 16.439], [-3.562, 3.36, 16.355], [-14.264, 0.672, 16.442], [-4.896, 1.994, 18.456], [-2.219, 4.849, 18.457], [-10.243, 2.035, 18.437], [-7.559, 4.829, 18.433], [-15.606, 2.079, 18.445], [-12.922, 4.873, 18.442], [-4.897, 4.813, 18.452], [-2.22, 2.037, 18.43], [-10.244, 4.852, 18.448], [-7.563, 2.011, 18.446], [-15.601, 4.888, 18.443], [-12.919, 2.061, 18.455], [-8.906, 0.605, 20.55], [-6.235, 3.431, 20.553], [-14.255, 0.619, 20.55], [-11.581, 3.441, 20.552], [-3.56, 0.61, 20.555], [-0.89, 3.453, 20.55], [-6.233, 0.596, 20.544], [-3.564, 3.438, 20.555], [-11.58, 0.612, 20.553], [-8.906, 3.439, 20.548], [-0.886, 0.618, 20.546], [-14.257, 3.454, 20.548], [-7.572, 2.026, 22.646], [-4.899, 4.836, 22.651], [-12.915, 2.06, 22.659], [-10.246, 4.865, 22.652], [-2.223, 2.018, 22.66], [-15.596, 4.867, 22.664], [-7.57, 4.847, 22.662], [-4.902, 2.006, 22.658], [-12.916, 4.875, 22.653], [-10.246, 2.051, 22.658], [-2.226, 4.845, 22.65], [-15.59, 2.044, 22.646]]}}, {"contact_face": "(001)", "contact_strains_percent": [4.9, -1.1], "area_angstrom2": 90.9, "formula": "Al66As60Ga60Ti18", "electron_barrier_eV": 0.4, "hole_barrier_eV": 0.82, "interface_energy_J_per_m2": 1.16, "k_mesh": [4, 2, 1], "largest_force_eV_per_angstrom": 0.028, "relaxation_settled": true, "thickest_mixed_layer_angstrom": 0.0, "contact_atoms": 84, "contact_atoms_over_3.6_angstrom_from_the_semiconductors": 60, "structure_from_the_learned_potential": {"lattice_angstrom": [[8.019, 0.0, 0.0], [0.0, 11.341, 0.0], [3.994, -3.797, 45.208]], "species": ["Al", "Al", "Al", "Al", "Al", "Al", "Ti", "Ti", "Ti", "Ti", "Ti", "Ti", "Al", "Al", "Al", "Al", "Al", "Al", "Al", "Al", "Al", "Al", "Al", "Al", "As", "As", "As", "As", "Ga", "Ga", "Ga", "Ga", "Ga", "Ga", "Ga", "Ga", "As", "As", "As", "As", "As", "As", "As", "As", "Ga", "Ga", "Ga", "Ga", "Ga", "Ga", "Ga", "Ga", "As", "As", "As", "As", "Ga", "As", "Ga", "As", "Ga", "As", "Ga", "As", "Ga", "As", "Ga", "As", "Ga", "As", "Ga", "As", "Ga", "As", "Ga", "As", "Ga", "As", "Ga", "As", "Ga", "As", "Ga", "As", "Ga", "As", "Ga", "As", "Ga", "As", "Ga", "As", "Ga", "As", "Ga", "As", "Ga", "As", "Ga", "As", "Ga", "As", "Ga", "As", "Ga", "As", "Ga", "As", "Ga", "As", "Ga", "As", "As", "As", "As", "As", "Ga", "Ga", "Ga", "Ga", "Ga", "Ga", "Ga", "Ga", "As", "As", "As", "As", "As", "As", "As", "As", "Ga", "Ga", "Ga", "Ga", "Ga", "Ga", "Ga", "Ga", "As", "As", "As", "As", "Al", "Al", "Al", "Al", "Al", "Al", "Al", "Al", "Al", "Al", "Al", "Al", "Ti", "Ti", "Ti", "Ti", "Ti", "Ti", "Al", "Al", "Al", "Al", "Al", "Al", "Al", "Al", "Al", "Al", "Al", "Al", "Al", "Al", "Al", "Al", "Al", "Al", "Ti", "Ti", "Ti", "Ti", "Ti", "Ti", "Al", "Al", "Al", "Al", "Al", "Al", "Al", "Al", "Al", "Al", "Al", "Al", "Al", "Al", "Al", "Al", "Al", "Al"], "cartesian_positions_angstrom": [[5.051, 4.353, -18.444], [1.042, 4.353, -18.444], [4.974, 8.135, -18.41], [0.964, 8.135, -18.41], [1.0, 0.575, -18.381], [5.009, 0.575, -18.381], [7.019, 6.249, -18.339], [3.01, 6.249, -18.339], [2.932, 9.999, -18.306], [6.941, 9.999, -18.306], [3.073, 2.491, -18.291], [7.083, 2.491, -18.291], [1.032, 6.197, -16.434], [5.042, 6.196, -16.434], [3.022, 0.579, -16.415], [7.032, 0.579, -16.415], [6.98, 8.097, -16.314], [2.97, 8.097, -16.314], [7.097, 4.377, -16.301], [3.087, 4.377, -16.301], [4.898, 10.011, -16.298], [0.888, 10.011, -16.298], [5.124, 2.516, -16.283], [1.115, 2.516, -16.283], [2.027, 7.125, -14.095], [6.036, 7.125, -14.095], [1.987, 1.459, -14.059], [5.997, 1.459, -14.059], [3.906, 5.495, -14.066], [7.916, 5.495, -14.066], [0.151, 11.203, -14.068], [4.161, 11.203, -14.068], [1.916, 8.509, -12.04], [5.926, 8.509, -12.04], [6.117, 2.836, -12.018], [2.107, 2.837, -12.018], [7.937, 9.911, -12.024], [3.927, 9.911, -12.024], [4.106, 4.239, -12.001], [0.096, 4.239, -12.001], [2.009, 7.087, -10.041], [6.019, 7.087, -10.041], [6.021, 1.407, -10.03], [2.011, 1.407, -10.03], [8.017, 11.339, -10.012], [4.007, 11.339, -10.012], [0.013, 5.679, -10.005], [4.022, 5.678, -10.004], [2.011, 8.504, -8.018], [6.021, 8.504, -8.018], [6.013, 2.833, -8.016], [2.003, 2.833, -8.016], [8.017, 4.248, -8.02], [4.017, 9.917, -8.022], [4.008, 4.248, -8.019], [0.008, 9.917, -8.022], [0.0, 0.0, -6.015], [6.015, 7.088, -6.015], [0.0, 5.671, -6.015], [6.015, 1.418, -6.015], [4.01, 0.0, -6.015], [2.005, 7.088, -6.015], [4.01, 5.671, -6.015], [2.005, 1.418, -6.015], [2.005, 2.835, -4.01], [0.0, 9.924, -4.01], [2.005, 8.506, -4.01], [0.0, 4.253, -4.01], [6.015, 2.835, -4.01], [4.01, 9.924, -4.01], [6.015, 8.506, -4.01], [4.01, 4.253, -4.01], [4.01, 5.671, -2.005], [2.005, 1.418, -2.005], [4.01, 11.341, -2.005], [2.005, 7.088, -2.005], [8.019, 5.671, -2.005], [6.015, 1.418, -2.005], [8.019, 11.341, -2.005], [6.015, 7.088, -2.005], [6.015, 8.506, 0.0], [4.01, 4.253, 0.0], [6.015, 2.835, 0.0], [4.01, 9.924, 0.0], [2.005, 8.506, 0.0], [0.0, 4.253, 0.0], [2.005, 2.835, 0.0], [0.0, 9.924, 0.0], [0.0, 0.0, 2.005], [6.015, 7.088, 2.005], [0.0, 5.671, 2.005], [6.015, 1.418, 2.005], [4.01, 0.0, 2.005], [2.005, 7.088, 2.005], [4.01, 5.671, 2.005], [2.005, 1.418, 2.005], [2.005, 2.835, 4.01], [0.0, 9.924, 4.01], [2.005, 8.506, 4.01], [0.0, 4.253, 4.01], [6.015, 2.835, 4.01], [4.01, 9.924, 4.01], [6.015, 8.506, 4.01], [4.01, 4.253, 4.01], [4.01, 5.671, 6.015], [2.005, 1.418, 6.015], [4.01, 0.0, 6.015], [2.005, 7.088, 6.015], [0.0, 5.671, 6.015], [6.015, 1.418, 6.015], [0.0, 0.0, 6.015], [6.015, 7.088, 6.015], [4.004, 4.246, 8.018], [4.013, 9.916, 8.021], [0.003, 9.916, 8.021], [8.014, 4.246, 8.018], [2.0, 2.832, 8.016], [6.009, 2.832, 8.016], [2.007, 8.503, 8.018], [6.017, 8.503, 8.018], [0.004, 5.675, 10.004], [4.014, 5.675, 10.004], [4.0, 11.338, 10.012], [8.009, 11.338, 10.012], [2.003, 1.406, 10.032], [6.013, 1.406, 10.032], [2.001, 7.083, 10.04], [6.011, 7.083, 10.04], [4.094, 4.239, 12.005], [0.084, 4.239, 12.005], [3.918, 9.906, 12.021], [7.928, 9.906, 12.021], [2.095, 2.836, 12.02], [6.104, 2.836, 12.02], [1.908, 8.506, 12.037], [5.918, 8.506, 12.037], [4.144, 11.194, 14.061], [0.134, 11.194, 14.061], [7.898, 5.498, 14.064], [3.888, 5.498, 14.064], [1.968, 1.45, 14.059], [5.978, 1.45, 14.059], [6.018, 7.127, 14.096], [2.009, 7.127, 14.096], [5.109, 2.507, 16.277], [1.1, 2.507, 16.277], [4.881, 9.997, 16.288], [0.871, 9.997, 16.288], [7.081, 4.364, 16.295], [3.071, 4.364, 16.295], [6.968, 8.087, 16.312], [2.958, 8.087, 16.312], [3.003, 0.56, 16.406], [7.013, 0.56, 16.406], [1.015, 6.178, 16.428], [5.025, 6.178, 16.428], [7.067, 2.476, 18.285], [3.057, 2.476, 18.285], [2.919, 9.984, 18.299], [6.928, 9.984, 18.299], [2.996, 6.235, 18.332], [7.006, 6.235, 18.332], [4.994, 0.558, 18.374], [0.985, 0.558, 18.374], [4.962, 8.12, 18.406], [0.952, 8.12, 18.406], [5.036, 4.339, 18.444], [1.026, 4.339, 18.444], [2.974, 8.123, 20.476], [3.003, 4.342, 20.483], [2.987, 0.557, 20.452], [6.984, 8.123, 20.476], [7.013, 4.342, 20.483], [6.997, 0.557, 20.452], [4.983, 10.013, 20.484], [4.994, 6.237, 20.511], [5.005, 2.442, 20.485], [0.973, 10.013, 20.484], [0.984, 6.237, 20.511], [0.996, 2.442, 20.485], [0.99, 0.555, 22.593], [0.982, 8.127, 22.609], [0.986, 4.341, 22.603], [5.0, 0.555, 22.593], [4.992, 8.127, 22.609], [4.996, 4.341, 22.603], [2.989, 10.01, 22.6], [2.985, 6.237, 22.617], [2.992, 2.446, 22.593], [6.999, 10.01, 22.6], [6.995, 6.237, 22.617], [7.002, 2.446, 22.593], [0.994, 10.006, 24.715], [0.97, 6.233, 24.721], [0.986, 2.451, 24.694], [5.004, 10.006, 24.715], [4.98, 6.233, 24.721], [4.996, 2.451, 24.694], [3.005, 0.559, 24.719], [2.986, 8.123, 24.752], [2.974, 4.34, 24.728], [7.014, 0.559, 24.719], [6.995, 8.123, 24.752], [6.983, 4.34, 24.728]]}, "structure_relaxed_in_r2scan": {"lattice_angstrom": [[8.019, 0.0, 0.0], [0.0, 11.341, 0.0], [3.997, -3.799, 45.144]], "species": ["Al", "Al", "Al", "Al", "Al", "Al", "Ti", "Ti", "Ti", "Ti", "Ti", "Ti", "Al", "Al", "Al", "Al", "Al", "Al", "Al", "Al", "Al", "Al", "Al", "Al", "As", "As", "As", "As", "Ga", "Ga", "Ga", "Ga", "Ga", "Ga", "Ga", "Ga", "As", "As", "As", "As", "As", "As", "As", "As", "Ga", "Ga", "Ga", "Ga", "Ga", "Ga", "Ga", "Ga", "As", "As", "As", "As", "Ga", "As", "Ga", "As", "Ga", "As", "Ga", "As", "Ga", "As", "Ga", "As", "Ga", "As", "Ga", "As", "Ga", "As", "Ga", "As", "Ga", "As", "Ga", "As", "Ga", "As", "Ga", "As", "Ga", "As", "Ga", "As", "Ga", "As", "Ga", "As", "Ga", "As", "Ga", "As", "Ga", "As", "Ga", "As", "Ga", "As", "Ga", "As", "Ga", "As", "Ga", "As", "Ga", "As", "Ga", "As", "As", "As", "As", "As", "Ga", "Ga", "Ga", "Ga", "Ga", "Ga", "Ga", "Ga", "As", "As", "As", "As", "As", "As", "As", "As", "Ga", "Ga", "Ga", "Ga", "Ga", "Ga", "Ga", "Ga", "As", "As", "As", "As", "Al", "Al", "Al", "Al", "Al", "Al", "Al", "Al", "Al", "Al", "Al", "Al", "Ti", "Ti", "Ti", "Ti", "Ti", "Ti", "Al", "Al", "Al", "Al", "Al", "Al", "Al", "Al", "Al", "Al", "Al", "Al", "Al", "Al", "Al", "Al", "Al", "Al", "Ti", "Ti", "Ti", "Ti", "Ti", "Ti", "Al", "Al", "Al", "Al", "Al", "Al", "Al", "Al", "Al", "Al", "Al", "Al", "Al", "Al", "Al", "Al", "Al", "Al"], "cartesian_positions_angstrom": [[5.043, 4.355, -18.442], [1.034, 4.355, -18.442], [4.971, 8.149, -18.407], [0.962, 8.149, -18.407], [0.995, 0.581, -18.356], [5.005, 0.581, -18.356], [7.017, 6.257, -18.335], [3.008, 6.257, -18.335], [2.928, 10.019, -18.286], [6.938, 10.019, -18.286], [3.065, 2.486, -18.271], [7.075, 2.486, -18.271], [1.017, 6.214, -16.461], [5.026, 6.214, -16.461], [3.002, 0.581, -16.395], [7.012, 0.581, -16.395], [6.948, 8.108, -16.309], [2.938, 8.108, -16.309], [7.094, 4.39, -16.319], [3.084, 4.39, -16.319], [4.878, 10.004, -16.313], [0.868, 10.004, -16.313], [5.131, 2.538, -16.283], [1.121, 2.538, -16.283], [2.011, 7.134, -14.093], [6.021, 7.134, -14.093], [1.978, 1.451, -14.058], [5.988, 1.451, -14.058], [3.888, 5.484, -14.091], [7.898, 5.484, -14.091], [0.177, 11.16, -14.081], [4.187, 11.16, -14.081], [1.906, 8.503, -12.036], [5.916, 8.503, -12.036], [6.14, 2.843, -12.028], [2.13, 2.843, -12.028], [7.926, 9.907, -12.009], [3.917, 9.907, -12.009], [4.125, 4.249, -12.006], [0.115, 4.249, -12.006], [2.01, 7.085, -10.031], [6.02, 7.085, -10.031], [6.023, 1.413, -10.031], [2.013, 1.413, -10.031], [8.017, 11.34, -10.02], [4.007, 11.34, -10.02], [0.014, 5.675, -10.013], [4.024, 5.675, -10.013], [2.016, 8.505, -8.023], [6.026, 8.505, -8.023], [6.011, 2.833, -8.024], [2.002, 2.833, -8.024], [8.015, 4.25, -8.016], [4.021, 9.923, -8.017], [4.005, 4.25, -8.016], [0.011, 9.922, -8.017], [0.0, 0.0, -6.015], [6.015, 7.088, -6.015], [0.0, 5.671, -6.015], [6.015, 1.418, -6.015], [4.01, 0.0, -6.015], [2.005, 7.088, -6.015], [4.01, 5.671, -6.015], [2.005, 1.418, -6.015], [2.005, 2.835, -4.01], [0.0, 9.924, -4.01], [2.005, 8.506, -4.01], [0.0, 4.253, -4.01], [6.015, 2.835, -4.01], [4.01, 9.924, -4.01], [6.015, 8.506, -4.01], [4.01, 4.253, -4.01], [4.01, 5.671, -2.005], [2.005, 1.418, -2.005], [4.01, 11.341, -2.005], [2.005, 7.088, -2.005], [8.019, 5.671, -2.005], [6.015, 1.418, -2.005], [8.019, 11.341, -2.005], [6.015, 7.088, -2.005], [6.015, 8.506, 0.0], [4.01, 4.253, 0.0], [6.015, 2.835, 0.0], [4.01, 9.924, 0.0], [2.005, 8.506, 0.0], [0.0, 4.253, 0.0], [2.005, 2.835, 0.0], [0.0, 9.924, 0.0], [0.0, 0.0, 2.005], [6.015, 7.088, 2.005], [0.0, 5.671, 2.005], [6.015, 1.418, 2.005], [4.01, 0.0, 2.005], [2.005, 7.088, 2.005], [4.01, 5.671, 2.005], [2.005, 1.418, 2.005], [2.005, 2.835, 4.01], [0.0, 9.924, 4.01], [2.005, 8.506, 4.01], [0.0, 4.253, 4.01], [6.015, 2.835, 4.01], [4.01, 9.924, 4.01], [6.015, 8.506, 4.01], [4.01, 4.253, 4.01], [4.01, 5.671, 6.015], [2.005, 1.418, 6.015], [4.01, 0.0, 6.015], [2.005, 7.088, 6.015], [0.0, 5.671, 6.015], [6.015, 1.418, 6.015], [0.0, 0.0, 6.015], [6.015, 7.088, 6.015], [4.003, 4.249, 8.017], [4.018, 9.922, 8.018], [0.008, 9.922, 8.018], [8.012, 4.249, 8.017], [1.999, 2.831, 8.025], [6.008, 2.831, 8.025], [2.013, 8.504, 8.025], [6.022, 8.504, 8.025], [0.008, 5.672, 10.016], [4.018, 5.672, 10.016], [4.003, 11.338, 10.023], [8.012, 11.338, 10.023], [2.008, 1.411, 10.033], [6.018, 1.411, 10.033], [2.004, 7.083, 10.033], [6.014, 7.083, 10.033], [4.116, 4.246, 12.009], [0.107, 4.246, 12.009], [3.911, 9.903, 12.012], [7.92, 9.903, 12.012], [2.121, 2.839, 12.032], [6.131, 2.839, 12.032], [1.9, 8.499, 12.039], [5.91, 8.499, 12.039], [4.177, 11.155, 14.086], [0.168, 11.155, 14.086], [7.889, 5.479, 14.096], [3.879, 5.479, 14.096], [1.97, 1.446, 14.063], [5.979, 1.446, 14.063], [6.011, 7.128, 14.098], [2.001, 7.128, 14.098], [5.12, 2.523, 16.289], [1.11, 2.523, 16.289], [4.866, 9.989, 16.318], [0.856, 9.989, 16.318], [7.081, 4.376, 16.325], [3.071, 4.376, 16.325], [6.934, 8.094, 16.316], [2.924, 8.094, 16.316], [2.992, 0.565, 16.402], [7.002, 0.565, 16.402], [1.003, 6.199, 16.47], [5.013, 6.199, 16.47], [7.065, 2.47, 18.282], [3.055, 2.47, 18.282], [2.918, 10.003, 18.293], [6.928, 10.003, 18.293], [2.991, 6.242, 18.344], [7.0, 6.242, 18.344], [4.993, 0.563, 18.363], [0.984, 0.563, 18.363], [4.958, 8.134, 18.415], [0.948, 8.134, 18.415], [5.03, 4.342, 18.454], [1.02, 4.342, 18.454], [2.969, 8.13, 20.462], [3.01, 4.346, 20.466], [2.99, 0.568, 20.448], [6.979, 8.13, 20.462], [7.019, 4.346, 20.466], [7.0, 0.568, 20.448], [4.984, 10.032, 20.466], [4.992, 6.246, 20.493], [5.005, 2.438, 20.468], [0.974, 10.032, 20.466], [0.983, 6.246, 20.493], [0.995, 2.438, 20.468], [0.992, 0.566, 22.576], [0.977, 8.131, 22.583], [0.985, 4.346, 22.579], [5.002, 0.566, 22.576], [4.987, 8.131, 22.583], [4.995, 4.346, 22.579], [2.99, 10.018, 22.575], [2.984, 6.242, 22.588], [2.995, 2.455, 22.577], [7.0, 10.018, 22.575], [6.994, 6.242, 22.588], [7.005, 2.455, 22.577], [0.994, 9.998, 24.684], [0.973, 6.251, 24.695], [0.986, 2.461, 24.667], [5.004, 9.998, 24.684], [4.983, 6.251, 24.695], [4.996, 2.461, 24.667], [3.011, 0.561, 24.692], [2.987, 8.132, 24.708], [2.971, 4.346, 24.697], [7.02, 0.561, 24.692], [6.996, 8.132, 24.708], [6.981, 4.346, 24.697]]}}, {"contact_face": "(112)", "contact_strains_percent": [5.6, 4.9], "area_angstrom2": 91.0, "formula": "Al55As56Ga55Ti18", "electron_barrier_eV": 0.47, "hole_barrier_eV": 0.75, "interface_energy_J_per_m2": 1.01, "k_mesh": [6, 2, 1], "largest_force_eV_per_angstrom": 0.115, "relaxation_settled": true, "thickest_mixed_layer_angstrom": 0.1, "contact_atoms": 73, "contact_atoms_over_3.6_angstrom_from_the_semiconductors": 48, "structure_from_the_learned_potential": {"lattice_angstrom": [[0.0, 5.671, 0.0], [-16.039, 0.0, 0.0], [6.398, 0.005, 41.803]], "species": ["Al", "Al", "Al", "Al", "Al", "Al", "Al", "Al", "Al", "Ti", "Ti", "Ti", "Al", "Al", "Ti", "Al", "Al", "Al", "Al", "Al", "Ti", "Al", "Ti", "Al", "As", "Al", "Ga", "Ga", "As", "Ga", "As", "As", "As", "As", "As", "Ga", "Ga", "As", "Ga", "Ga", "Ga", "Ga", "Ga", "Ga", "As", "As", "As", "As", "Ga", "As", "Ga", "As", "Ga", "As", "Ga", "As", "Ga", "As", "Ga", "As", "Ga", "As", "Ga", "As", "Ga", "As", "Ga", "As", "Ga", "As", "Ga", "As", "Ga", "As", "Ga", "As", "Ga", "As", "Ga", "As", "Ga", "As", "Ga", "As", "Ga", "As", "Ga", "As", "Ga", "As", "Ga", "As", "Ga", "As", "Ga", "As", "Ga", "As", "Ga", "As", "Ga", "As", "Ga", "As", "As", "As", "As", "As", "Ga", "Ga", "Ga", "Ga", "Ga", "Ga", "Ga", "Ga", "As", "As", "As", "As", "As", "Ga", "As", "As", "Ga", "As", "Ga", "Ga", "Ga", "Ga", "As", "As", "Ga", "As", "Ga", "As", "Al", "Al", "Ti", "Ti", "Al", "Al", "Al", "Ti", "Al", "Al", "Al", "Al", "Ti", "Ti", "Ti", "Al", "Al", "Al", "Al", "Al", "Al", "Al", "Al", "Al", "Al", "Al", "Al", "Al", "Al", "Al", "Al", "Al", "Al", "Ti", "Ti", "Ti", "Al", "Al", "Al", "Al", "Al", "Al", "Al", "Al", "Al", "Ti", "Ti", "Ti"], "cartesian_positions_angstrom": [[-1.936, 2.027, -16.6], [-4.592, 3.392, -16.618], [-7.268, 1.973, -16.574], [-1.948, 4.826, -16.577], [-15.285, 3.496, -16.576], [-7.299, 4.765, -16.543], [-12.634, 2.079, -16.518], [-9.919, 3.35, -16.558], [-12.632, 4.866, -16.509], [-4.55, 0.561, -16.487], [-15.276, 0.644, -16.453], [-9.897, 0.513, -16.432], [-0.43, 2.117, -14.438], [-5.728, 1.912, -14.413], [-3.126, 3.388, -14.403], [-5.635, 4.787, -14.409], [-10.942, 1.935, -14.361], [-11.094, 4.773, -14.331], [-0.459, 4.918, -14.319], [-13.668, 0.806, -14.24], [-8.35, 3.269, -14.266], [-2.936, 0.599, -14.246], [-13.848, 3.596, -14.248], [-8.199, 0.486, -14.211], [-4.058, 4.408, -12.179], [-1.914, 2.724, -12.12], [-6.091, 2.891, -12.096], [-10.06, 2.738, -12.06], [-12.063, 4.23, -12.074], [-14.014, 2.456, -12.002], [-8.139, 4.432, -12.042], [-15.908, 4.186, -11.997], [-6.018, 1.451, -10.081], [-1.978, 1.409, -10.063], [-10.04, 1.412, -10.016], [-3.992, 5.706, -10.076], [-12.033, 5.64, -10.04], [-14.011, 1.374, -9.9], [-16.002, 5.648, -10.018], [-8.026, 5.726, -9.951], [-2.012, 2.824, -8.027], [-5.997, 2.827, -8.027], [-10.029, 2.829, -8.007], [-14.029, 2.881, -7.962], [-4.009, 4.263, -8.068], [-12.012, 4.251, -8.024], [-0.014, 4.243, -8.016], [-8.011, 4.232, -8.021], [-12.029, 0.0, -6.015], [-14.034, 1.418, -6.015], [-8.019, 0.0, -6.015], [-10.024, 1.418, -6.015], [-4.01, 0.0, -6.015], [-6.015, 1.418, -6.015], [0.0, 0.0, -6.015], [-2.005, 1.418, -6.015], [-10.024, 2.835, -4.01], [-12.029, 4.253, -4.01], [-6.015, 2.835, -4.01], [-8.019, 4.253, -4.01], [-2.005, 2.835, -4.01], [-4.01, 4.253, -4.01], [-14.034, 2.835, -4.01], [0.0, 4.253, -4.01], [-8.019, 0.0, -2.005], [-10.024, 1.418, -2.005], [-4.01, 0.0, -2.005], [-6.015, 1.418, -2.005], [0.0, 0.0, -2.005], [-2.005, 1.418, -2.005], [-12.029, 0.0, -2.005], [-14.034, 1.418, -2.005], [-6.015, 2.835, 0.0], [-8.019, 4.253, 0.0], [-2.005, 2.835, 0.0], [-4.01, 4.253, 0.0], [-14.034, 2.835, 0.0], [0.0, 4.253, 0.0], [-10.024, 2.835, 0.0], [-12.029, 4.253, 0.0], [-4.01, 0.0, 2.005], [-6.015, 1.418, 2.005], [0.0, 0.0, 2.005], [-2.005, 1.418, 2.005], [-12.029, 0.0, 2.005], [-14.034, 1.418, 2.005], [-8.019, 0.0, 2.005], [-10.024, 1.418, 2.005], [-2.005, 2.835, 4.01], [-4.01, 4.253, 4.01], [-14.034, 2.835, 4.01], [0.0, 4.253, 4.01], [-10.024, 2.835, 4.01], [-12.029, 4.253, 4.01], [-6.015, 2.835, 4.01], [-8.019, 4.253, 4.01], [0.0, 0.0, 6.015], [-2.005, 1.418, 6.015], [-12.029, 0.0, 6.015], [-14.034, 1.418, 6.015], [-8.019, 0.0, 6.015], [-10.024, 1.418, 6.015], [-4.01, 0.0, 6.015], [-6.015, 1.418, 6.015], [-4.01, 4.237, 8.004], [-8.03, 4.245, 8.014], [-12.039, 4.25, 8.034], [-16.028, 4.251, 8.034], [-6.024, 2.837, 8.008], [-10.036, 2.834, 8.01], [-1.992, 2.838, 8.009], [-14.035, 2.82, 8.035], [-4.016, 5.698, 9.953], [-8.015, 5.66, 10.004], [-12.042, 5.66, 10.04], [-16.035, 5.663, 10.039], [-1.996, 1.402, 10.013], [-10.032, 1.397, 10.018], [-6.029, 1.409, 10.019], [-14.033, 1.421, 10.091], [-4.032, 4.194, 11.902], [-10.02, 2.892, 11.946], [-8.002, 4.239, 12.01], [-0.035, 4.216, 12.052], [-2.048, 2.784, 12.028], [-12.022, 4.29, 12.091], [-6.013, 2.793, 12.038], [-14.042, 2.871, 12.093], [-4.032, 5.283, 14.0], [-7.985, 5.569, 14.046], [-2.129, 1.317, 14.015], [-9.876, 1.593, 14.028], [-11.921, 5.74, 14.094], [-5.985, 1.388, 14.076], [-0.073, 5.46, 14.136], [-13.934, 1.603, 14.208], [-9.882, 3.321, 16.199], [-4.405, 3.635, 16.219], [-4.236, 0.758, 16.246], [-9.732, 0.431, 16.255], [-15.153, 3.424, 16.255], [-1.612, 2.11, 16.321], [-6.999, 1.931, 16.322], [-14.989, 0.552, 16.363], [-7.145, 4.757, 16.346], [-12.452, 1.976, 16.381], [-12.363, 4.754, 16.398], [-1.644, 4.96, 16.445], [-8.189, 3.347, 18.422], [-2.819, 3.485, 18.452], [-13.538, 3.411, 18.48], [-5.462, 2.032, 18.495], [-5.464, 4.912, 18.503], [-8.165, 0.513, 18.544], [-10.794, 1.932, 18.524], [-2.806, 0.67, 18.574], [-13.494, 0.571, 18.587], [-10.827, 4.811, 18.557], [-0.11, 1.99, 18.56], [-0.118, 4.863, 18.584], [-9.275, 4.812, 20.775], [-14.631, 4.81, 20.792], [-3.952, 4.849, 20.767], [-11.979, 3.405, 20.753], [-1.306, 3.434, 20.762], [-6.631, 3.435, 20.736], [-9.277, 2.02, 20.765], [-14.644, 2.021, 20.784], [-3.959, 2.055, 20.777], [-6.596, 0.604, 20.77], [-11.936, 0.573, 20.786], [-1.261, 0.6, 20.801], [-7.747, 2.013, 23.023], [-13.1, 1.97, 22.99], [-2.42, 1.979, 23.012], [-10.38, 0.598, 23.027], [-15.742, 0.57, 23.033], [-5.054, 0.602, 23.053], [-7.744, 4.888, 23.015], [-13.093, 4.853, 23.0], [-2.422, 4.856, 23.024], [-5.096, 3.442, 23.023], [-10.427, 3.436, 22.99], [-15.794, 3.409, 22.998]]}, "structure_relaxed_in_r2scan": {"lattice_angstrom": [[0.0, 5.671, 0.0], [-16.039, 0.0, 0.0], [6.49, 0.011, 41.772]], "species": ["Al", "Al", "Al", "Al", "Al", "Al", "Al", "Al", "Al", "Ti", "Ti", "Ti", "Al", "Al", "Ti", "Al", "Al", "Al", "Al", "Al", "Ti", "Al", "Ti", "Al", "As", "Al", "Ga", "Ga", "As", "Ga", "As", "As", "As", "As", "As", "Ga", "Ga", "As", "Ga", "Ga", "Ga", "Ga", "Ga", "Ga", "As", "As", "As", "As", "Ga", "As", "Ga", "As", "Ga", "As", "Ga", "As", "Ga", "As", "Ga", "As", "Ga", "As", "Ga", "As", "Ga", "As", "Ga", "As", "Ga", "As", "Ga", "As", "Ga", "As", "Ga", "As", "Ga", "As", "Ga", "As", "Ga", "As", "Ga", "As", "Ga", "As", "Ga", "As", "Ga", "As", "Ga", "As", "Ga", "As", "Ga", "As", "Ga", "As", "Ga", "As", "Ga", "As", "Ga", "As", "As", "As", "As", "As", "Ga", "Ga", "Ga", "Ga", "Ga", "Ga", "Ga", "Ga", "As", "As", "As", "As", "As", "Ga", "As", "As", "Ga", "As", "Ga", "Ga", "Ga", "Ga", "As", "As", "Ga", "As", "Ga", "As", "Al", "Al", "Ti", "Ti", "Al", "Al", "Al", "Ti", "Al", "Al", "Al", "Al", "Ti", "Ti", "Ti", "Al", "Al", "Al", "Al", "Al", "Al", "Al", "Al", "Al", "Al", "Al", "Al", "Al", "Al", "Al", "Al", "Al", "Al", "Ti", "Ti", "Ti", "Al", "Al", "Al", "Al", "Al", "Al", "Al", "Al", "Al", "Ti", "Ti", "Ti"], "cartesian_positions_angstrom": [[-2.009, 1.973, -16.594], [-4.619, 3.374, -16.62], [-7.325, 1.956, -16.567], [-1.995, 4.793, -16.583], [-15.302, 3.498, -16.547], [-7.34, 4.767, -16.566], [-12.679, 2.082, -16.488], [-9.942, 3.345, -16.529], [-12.69, 4.884, -16.492], [-4.598, 0.54, -16.52], [-15.338, 0.655, -16.452], [-9.942, 0.504, -16.445], [-0.526, 2.142, -14.432], [-5.762, 1.894, -14.428], [-3.174, 3.321, -14.41], [-5.666, 4.767, -14.452], [-10.937, 1.923, -14.336], [-11.127, 4.78, -14.325], [-0.47, 4.918, -14.308], [-13.665, 0.804, -14.217], [-8.349, 3.271, -14.271], [-2.956, 0.522, -14.284], [-13.872, 3.627, -14.237], [-8.189, 0.447, -14.232], [-4.022, 4.436, -12.162], [-1.883, 2.891, -12.079], [-6.047, 2.909, -12.105], [-10.058, 2.692, -12.05], [-12.021, 4.206, -12.043], [-13.964, 2.484, -11.988], [-8.138, 4.345, -12.002], [-15.846, 4.245, -11.977], [-5.993, 1.45, -10.083], [-1.954, 1.454, -10.068], [-10.021, 1.388, -9.996], [-3.958, 5.731, -10.056], [-12.017, 5.632, -10.039], [-13.982, 1.39, -9.882], [-15.978, 5.69, -10.008], [-8.004, 5.717, -9.96], [-1.998, 2.83, -8.032], [-5.987, 2.831, -8.038], [-10.016, 2.826, -8.017], [-14.018, 2.891, -7.967], [-3.995, 4.272, -8.056], [-12.0, 4.254, -8.011], [-0.004, 4.261, -8.012], [-7.998, 4.235, -8.015], [-12.029, 0.0, -6.015], [-14.034, 1.418, -6.015], [-8.019, 0.0, -6.015], [-10.024, 1.418, -6.015], [-4.01, 0.0, -6.015], [-6.015, 1.418, -6.015], [0.0, 0.0, -6.015], [-2.005, 1.418, -6.015], [-10.024, 2.835, -4.01], [-12.029, 4.253, -4.01], [-6.015, 2.835, -4.01], [-8.019, 4.253, -4.01], [-2.005, 2.835, -4.01], [-4.01, 4.253, -4.01], [-14.034, 2.835, -4.01], [0.0, 4.253, -4.01], [-8.019, 0.0, -2.005], [-10.024, 1.418, -2.005], [-4.01, 0.0, -2.005], [-6.015, 1.418, -2.005], [0.0, 0.0, -2.005], [-2.005, 1.418, -2.005], [-12.029, 0.0, -2.005], [-14.034, 1.418, -2.005], [-6.015, 2.835, 0.0], [-8.019, 4.253, 0.0], [-2.005, 2.835, 0.0], [-4.01, 4.253, 0.0], [-14.034, 2.835, 0.0], [0.0, 4.253, 0.0], [-10.024, 2.835, 0.0], [-12.029, 4.253, 0.0], [-4.01, 0.0, 2.005], [-6.015, 1.418, 2.005], [0.0, 0.0, 2.005], [-2.005, 1.418, 2.005], [-12.029, 0.0, 2.005], [-14.034, 1.418, 2.005], [-8.019, 0.0, 2.005], [-10.024, 1.418, 2.005], [-2.005, 2.835, 4.01], [-4.01, 4.253, 4.01], [-14.034, 2.835, 4.01], [0.0, 4.253, 4.01], [-10.024, 2.835, 4.01], [-12.029, 4.253, 4.01], [-6.015, 2.835, 4.01], [-8.019, 4.253, 4.01], [0.0, 0.0, 6.015], [-2.005, 1.418, 6.015], [-12.029, 0.0, 6.015], [-14.034, 1.418, 6.015], [-8.019, 0.0, 6.015], [-10.024, 1.418, 6.015], [-4.01, 0.0, 6.015], [-6.015, 1.418, 6.015], [-4.014, 4.244, 8.001], [-8.035, 4.246, 8.005], [-12.042, 4.253, 8.03], [-16.032, 4.258, 8.026], [-6.028, 2.837, 8.018], [-10.04, 2.832, 8.02], [-1.997, 2.842, 8.016], [-14.039, 2.822, 8.04], [-4.023, 5.704, 9.965], [-8.026, 5.656, 10.008], [-12.051, 5.666, 10.046], [-16.048, 5.669, 10.04], [-2.006, 1.417, 10.011], [-10.042, 1.396, 10.014], [-6.039, 1.409, 10.011], [-14.044, 1.428, 10.077], [-4.054, 4.204, 11.894], [-10.038, 2.887, 11.951], [-8.019, 4.222, 11.987], [-0.048, 4.252, 12.048], [-2.063, 2.811, 12.032], [-12.038, 4.296, 12.086], [-6.029, 2.788, 12.041], [-14.058, 2.895, 12.074], [-4.089, 5.312, 13.996], [-7.997, 5.529, 14.04], [-2.165, 1.34, 14.002], [-9.889, 1.525, 13.994], [-11.96, 5.758, 14.098], [-6.033, 1.37, 14.051], [-0.079, 5.562, 14.118], [-13.92, 1.676, 14.208], [-9.906, 3.289, 16.217], [-4.452, 3.633, 16.219], [-4.247, 0.781, 16.247], [-9.75, 0.437, 16.261], [-15.198, 3.376, 16.289], [-1.645, 2.109, 16.327], [-6.991, 1.931, 16.322], [-14.999, 0.504, 16.355], [-7.174, 4.744, 16.332], [-12.476, 1.987, 16.382], [-12.353, 4.764, 16.411], [-1.62, 4.984, 16.464], [-8.182, 3.34, 18.444], [-2.809, 3.492, 18.468], [-13.535, 3.413, 18.504], [-5.444, 2.051, 18.494], [-5.456, 4.914, 18.49], [-8.179, 0.511, 18.524], [-10.794, 1.937, 18.535], [-2.843, 0.67, 18.563], [-13.511, 0.577, 18.569], [-10.797, 4.8, 18.551], [-0.106, 1.968, 18.57], [-0.087, 4.818, 18.584], [-9.247, 4.814, 20.767], [-14.612, 4.817, 20.782], [-3.94, 4.858, 20.756], [-11.965, 3.406, 20.751], [-1.298, 3.42, 20.766], [-6.621, 3.434, 20.744], [-9.246, 1.998, 20.762], [-14.628, 2.003, 20.775], [-3.942, 2.05, 20.768], [-6.592, 0.61, 20.758], [-11.936, 0.571, 20.766], [-1.261, 0.582, 20.784], [-7.718, 2.021, 23.021], [-13.074, 1.971, 22.971], [-2.405, 1.98, 23.002], [-10.355, 0.582, 23.002], [-15.715, 0.567, 23.002], [-5.034, 0.604, 23.036], [-7.716, 4.886, 23.009], [-13.057, 4.831, 22.976], [-2.408, 4.838, 23.002], [-5.06, 3.45, 23.021], [-10.385, 3.413, 22.983], [-15.755, 3.401, 22.982]]}}], "notes_on_the_results": {"notes": ["in cell 1 the two interfaces together are rich in the semiconductor's anions, as the search could choose among a face's endings and add atoms; a real contact with fewer to draw on could have another barrier", "the search could add or remove atoms at the chemical potentials given, as if from a reservoir, and the interface energy includes what that gained; had the two crystals been their only source, with pure elements left over, the same cells would give 1.29 J/m², or less if those elements reacted in turn", "the calculated gap is 0.2 to 0.4 eV narrower than the measured one"]}, "run_times": ["structure search with the learned potential PET-MAD, 5 runs (96 to 204 atoms): 531 to 863 s each on 16 vCPUs (AMD EPYC).", "r²SCAN relaxation in our DFT code, 3 runs (96 to 195 atoms): 60 to 323 s each on 16 vCPUs (AMD EPYC).", "r²SCAN single point in our DFT code (96 atoms): 381 s on 16 vCPUs (AMD EPYC).", "r²SCAN single point in our DFT code, 3 runs (184 to 204 atoms): 197 to 226 s each on 60 vCPUs (AMD EPYC).", "r²SCAN relaxation in our DFT code (204 atoms): 206 s on 60 vCPUs (AMD EPYC)."]}